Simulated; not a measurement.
{"formula": "Al2Si4O10(O2)", "space_group": "P-1", "property": "Seebeck coefficient against doping and temperature", "of": {"carriers": "holes"}, "method": {"name": "Boltzmann equation at a constant relaxation time, on r²SCAN's bands with spin–orbit coupling and without rVV10", "program": "The DFT code and BoltzTraP2 26.3.1", "known_error": "In our only tests with gaps over 1 eV in r²SCAN, on three oxides and TiCoSb, whose gaps reach 2.2 eV, it fell short of all 14 measured coefficients, typically by a third. Our checks add no k-points between the lines that a note describes, so a value can occasionally be off by several times what they show, above all where many bands cross near an edge, as in a supercell."}, "notes": ["Each mass is that of one parabolic band with as many holes and the same conductivity or Seebeck coefficient.", "While one sign of carrier conducts, the coefficient depends on how the relaxation time changes with energy, and not on its length. The second set of values has scattering in proportion to the density of states, which in doped crystals missed measurements by more, nearly always falling short, and sometimes had the wrong sign.", "The highest power factor is sought among the dopings of 10¹⁷ to 10²¹ per cm³ that give the coefficient the carriers' own sign, and leave the Fermi level within 0.5 eV of the gap.", "Doping only moves the Fermi level in the static crystal's bands, which is crude at 10²¹ per cm³. Phonon drag and polarons are left out, and whether the crystal can be so doped or so heated isn't calculated.", "The remaining notes are on the crystal's structure and ground state.", "The gap in r²SCAN+rVV10 is typically 20 to 30% too narrow, by our tests."], "caution": "Some of these results are doubtful; see the notes after them.", "structure": {"cell": {"a": 5.214, "b": 5.222, "c": 9.274, "alpha": 85.96, "beta": 79.53, "gamma": 60.08}, "sites": [["Al", "2i", 0.1857, 0.1854, -0.0002], ["Si", "2i", 0.2394, 0.5065, 0.7033], ["Si", "2i", 0.4151, 0.1499, 0.2978], ["O", "2i", 0.0569, 0.9217, 0.072], ["O", "2i", 0.0624, 0.2839, 0.3643], ["O", "2i", 0.1394, 0.4959, 0.8802], ["O", "2i", 0.3937, 0.174, 0.6367], ["O", "2i", 0.4724, 0.6288, 0.6655], ["O", "2i", 0.4591, 0.1028, 0.1205]], "relaxed_in": "r²SCAN+rVV10", "starting_structure": "a calculated one from the Alexandria database"}, "values": {"net_doping_per_cm3": [1e+18, 1e+19, 1e+20, 1e+21], "seebeck_coefficient_microvolt_per_K": {"300 K": [780, 581, 382, 175], "600 K": [784, 585, 386, 179], "900 K": [785, 586, 387, 180]}, "seebeck_coefficient_with_scattering_by_density_of_states_microvolt_per_K": {"300 K": [776, 577, 378, 171], "600 K": [782, 583, 384, 177], "900 K": [784, 586, 386, 179]}, "seebeck_coefficient_by_axis_microvolt_per_K": {"best conducting": {"300 K": [779, 581, 382, 174], "600 K": [784, 585, 386, 178], "900 K": [785, 586, 387, 180]}, "second": {"300 K": [780, 582, 383, 176], "600 K": [784, 586, 386, 179], "900 K": [785, 587, 388, 180]}, "third": {"300 K": [780, 581, 382, 175], "600 K": [784, 586, 386, 179], "900 K": [786, 587, 388, 181]}}, "conductivity_over_relaxation_time_1e18_per_ohm_m_s": {"300 K": [0.00011, 0.0011, 0.011, 0.098], "600 K": [5.4e-05, 0.00054, 0.0054, 0.048], "900 K": [3.6e-05, 0.00036, 0.0036, 0.032]}, "conductivity_over_relaxation_time_by_axis_1e18_per_ohm_m_s": {"best conducting": {"300 K": [0.00022, 0.0022, 0.022, 0.2], "600 K": [0.00011, 0.0011, 0.011, 0.096], "900 K": [7.1e-05, 0.00071, 0.007, 0.063]}, "second": {"300 K": [0.00011, 0.0011, 0.011, 0.096], "600 K": [5.3e-05, 0.00053, 0.0053, 0.047], "900 K": [3.5e-05, 0.00035, 0.0035, 0.031]}, "third": {"300 K": [4.1e-06, 4.1e-05, 0.00041, 0.0036], "600 K": [2e-06, 2e-05, 0.0002, 0.0018], "900 K": [1.3e-06, 1.3e-05, 0.00013, 0.0012]}}, "fermi_level_below_the_valence_band_top_eV": {"300 K": [-0.22, -0.16, -0.1, -0.04], "600 K": [-0.46, -0.34, -0.22, -0.09], "900 K": [-0.69, -0.51, -0.33, -0.15]}, "conductivity_mass_in_electron_masses": {"300 K": [250, 250, 250, 290], "600 K": [520, 520, 520, 580], "900 K": [780, 780, 790, 880]}, "seebeck_mass_in_electron_masses": {"300 K": [9.2, 9.2, 9.0, 7.7], "600 K": [4.7, 4.7, 4.7, 4.0], "900 K": [3.2, 3.2, 3.1, 2.7]}, "highest_power_factor_over_relaxation_time_1e10_W_per_m_K2_s": {"300 K": 0.31, "600 K": 0.16, "900 K": 0.11}, "doping_at_that_power_factor_per_cm3": {"300 K": 7e+20, "600 K": 7e+20, "900 K": 8e+20}, "seebeck_coefficient_at_that_power_factor_microvolt_per_K": {"300 K": 208, "600 K": 208, "900 K": 206}, "gap_of_these_bands_eV": 3.89}, "ground_state": {"method": "r²SCAN+rVV10", "program": "dft", "energy_above_hull_meV_per_atom": 82, "magnetic_order": "none"}, "notes_on_the_results": {"notes": ["The holes are so heavy that they may hop rather than move in bands, which the calculation assumes.", "The bands have a gap of 3.89 eV, against a gap of 3.89 eV without spin–orbit coupling.", "Within 0.3 eV of their top, the valence bands have maxima at the zone-boundary point k = (0.5, 0, 0) (one valley). Here k is in the reciprocal axes of the conventional cell. Valleys with a barrier of under 15 meV between them count as one. Where two bands cross, the interpolation can make the crossing look like a valley.", "The sums count the calculated bands' states within 1.2 eV of the band edges, with BoltzTraP2's limit on the Fermi function's argument (fd._FD_XMAX) set to 60. For the second set, our script finds the mean squared velocity at each energy in bins of 0.005 meV, on up to eight randomly shifted k-meshes.", "BoltzTraP2 interpolated the bands from 393 k-points that symmetry leaves distinct, and misses further points near the edges by about 1 meV. The crystal's lattice planes lie up to 9.1 Å apart, so each k-point near a band edge was put on a line of 16 across the zone, at right angles to those planes. As a check, the sums were repeated with lines of half as many, and with a Fourier series that is smoother from one line to the next, each time with other random shifts. That changes the given tables of Seebeck coefficients and conductivities by 3% or less, with a coefficient's size taken as at least 86 μV/K and at most 500.", "The values without an axis are for grains of all orientations side by side. In so low a symmetry the axes are the conductivity's principal ones, which are found anew at each doping and temperature. It can conduct under 5% as well along the third as it does at best, so the coefficient there is of little use."]}, "run_times": {"this_property": ["r²SCAN single point, 2 runs (18 atoms): 10 s (60 k-points) and 23 s (196 k-points) on 4 vCPUs (Intel Xeon 6975P-C).", "r²SCAN single point with band energies, 2 runs (18 atoms, 60 k-points): 9 s (bands at 22 k-points) and 62 s (bands at 133 k-points) on 4 vCPUs (AMD EPYC).", "r²SCAN+SOC single point with band energies, 2 runs (18 atoms, 60 k-points): 20 s (bands at 40 k-points) and 37 s (bands at 99 k-points) on 16 vCPUs (AMD EPYC).", "r²SCAN+SOC single point with band energies, 2 runs (18 atoms, 60 k-points, bands at 150 k-points): 37 s to 2.1 min each on 16 vCPUs (Intel Xeon).", "BoltzTraP2, band interpolation and Boltzmann transport, 3 runs (18 atoms, 3 bands): from 7 s (197 irreducible k-points) to 12 s (393 irreducible k-points) on 4 vCPUs (AMD EPYC), summing to 30 s.", "BoltzTraP2, band interpolation and search for valleys (18 atoms, 3 bands, 99 irreducible k-points): 2 s on 4 vCPUs (AMD EPYC).", "Together these used 68 vCPU-minutes."]}}